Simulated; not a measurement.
{"material": "rock-salt MgO with 2 Ca for Mg in 16 formula units, with its cations in a quasi-random order, stress-free", "wanted": "its energy against competing phases", "series": ["rock-salt MgO with 2 M for Mg in 16 formula units, with its cations in a quasi-random order, stress-free: M changes", "rock-salt MgO with n times 1 Ca for Mg, with its cations in a quasi-random order, stress-free: the share changes", "rock-salt MO with 2 Ca for M in 16 formula units, with its cations in a quasi-random order, stress-free: M changes"], "method": "Plane-wave PAW DFT in VASP 6.6.1 (a patched build, r10), at 0 K and without spin, in a neutral periodic cell, Mg₁₄Ca₂O₁₆. It has a cutoff of 600 eV, mostly the GW potentials, a correction for Pulay stress, and 16 k-points, moved a quarter of a step off Γ. Its cations' order is the one in that cell whose pair correlations are nearest to a random alloy's. The learned potential PET-MAD searched for distortions from 34 shaken starts, and PBEsol relaxed its lowest minimum. Each functional relaxed the atoms and the lattice itself, and went on downhill wherever a vibration at Γ was unstable, alone or with a strain, whose stiffness was taken from the learned potential. So only distortions with this cell's period were tried. Each other phase has its own search and relaxations, in a cell and on a k-mesh of its own. HSE06's energies are for the r²SCAN+rVV10 structures, as PBEsol's on a fine k-mesh plus the hybrid's change from it on a coarse one.", "definitions": "A formula unit is that of the undoped host, MgO, with its share of any added or missing atoms. Energies have no zero-point or thermal part, and no surfaces. A cell's framework is the bonds of the cations on Mg's sites, up to 1.3 times each one's mean length. The cell counts as its phase while it keeps most of the ideal framework's bonds, gains few others, and keeps roughly its shape, so it may be tilted, distorted, or rebuilt around a dopant. Coordinations are Hoppe's effective ones. Other compounds of these elements, which weren't tried, may lie lower.", "known_errors": ["Against measurements, where the first method is judged by marks that were set beforehand.", "Whether (Be,Mg)O films grow as rock salt or as wurtzite, in r²SCAN+rVV10, PBEsol, the LDA and HSE06: it's right in 2, 2, 2 and 2 of 2 (mark 100%). That passes.", "No energy of splitting has a check against measurements.", "In four cases, finer k-meshes moved these energies by up to 1.5 meV per formula unit (6% of that difference), and HSE06's by up to 4 meV (1% of that one).", "A doped cell is one arrangement, and not an average over them. So the arrangement, and the cell's shape, can decide the sign of a change, and of a trend with the share.", "The learned potential slightly favours polar forms. Of the first 135 cells that were searched again from another seed, two ended lower, by 1 and 4 meV per formula unit. "], "a_formula_unit_could_split_into": {"rock-salt MgO": 0.875, "rock-salt CaO": 0.125}, "its energy over the compounds into which it could split, in meV per formula unit": {"r²SCAN+rVV10": 109.6, "PBEsol": 89.2, "LDA": 93.1, "HSE06": 106.6, "methods_agree_on_the_sign": "yes"}, "each_phase_in_r²SCAN+rVV10": {"rock-salt": {"space_group": "Fmmm", "a_b_c_A": [4.276, 4.275, 4.275], "volume_per_formula_unit_A3": 19.54, "mean_bond_A_and_coordination": {"Ca": [2.242, 6.0], "Mg": [2.119, 5.9]}, "framework's_bonds": {"ideal": 96, "lost": 0, "new": 0}, "largest_shift_from_an_ideal_site_A": 0.15, "HSE06_gap_eV": 6.31}, "rock-salt MgO": {"space_group": "Fm-3m", "a_b_c_A": [4.187, 4.187, 4.187], "volume_per_formula_unit_A3": 18.35, "mean_bond_A_and_coordination": {"Mg": [2.093, 6.0]}, "framework's_bonds": {"ideal": 48, "lost": 0, "new": 0}, "largest_shift_from_an_ideal_site_A": 0.0, "HSE06_gap_eV": 6.66}, "rock-salt CaO": {"space_group": "Fm-3m", "a_b_c_A": [4.777, 4.777, 4.777], "volume_per_formula_unit_A3": 27.25, "mean_bond_A_and_coordination": {"Ca": [2.388, 6.0]}, "framework's_bonds": {"ideal": 48, "lost": 0, "new": 0}, "largest_shift_from_an_ideal_site_A": 0.0, "HSE06_gap_eV": 5.34}}, "run_times": ["a search with the learned potential PET-MAD, 3 runs (16 to 32 atoms): 26 to 88 s each on 16 vCPUs (AMD EPYC).", "PBEsol relaxation in VASP, 2 runs (32 atoms): 81 to 185 s each on 32 vCPUs (AMD EPYC).", "PBEsol forces on displaced atoms in VASP, 3 runs (32 atoms): 440 to 491 s each on 32 vCPUs (AMD EPYC, Intel Xeon).", "r²SCAN+rVV10 relaxation in VASP (32 atoms): 443 s on 32 vCPUs (AMD EPYC).", "PBEsol permittivity and Born charges by perturbation theory in VASP, 2 runs (32 atoms): 433 to 436 s each on 32 vCPUs (AMD EPYC).", "r²SCAN+rVV10 forces on displaced atoms in VASP, 4 runs (32 atoms): 279 to 463 s each on 32 vCPUs (AMD EPYC, Intel Xeon).", "r²SCAN+rVV10 relaxation under constant forces in VASP (32 atoms): 533 s on 32 vCPUs (AMD EPYC).", "r²SCAN+rVV10 levels on a fine mesh in VASP (32 atoms): 236 s on 32 vCPUs (AMD EPYC).", "PBEsol relaxation under constant forces in VASP (32 atoms): 56 s on 32 vCPUs (AMD EPYC).", "PBEsol levels on a fine mesh in VASP, 2 runs (32 atoms): 110 to 123 s each on 32 vCPUs (AMD EPYC).", "LDA relaxation in VASP (32 atoms): 149 s on 32 vCPUs (AMD EPYC).", "LDA forces on displaced atoms in VASP, 2 runs (32 atoms): 127 to 330 s each on 32 vCPUs (AMD EPYC).", "LDA permittivity and Born charges by perturbation theory in VASP (32 atoms): 412 s on 32 vCPUs (AMD EPYC).", "LDA relaxation under constant forces in VASP (32 atoms): 128 s on 32 vCPUs (AMD EPYC).", "LDA levels on a fine mesh in VASP (32 atoms): 115 s on 32 vCPUs (AMD EPYC).", "HSE06 single point in VASP, 3 runs (16 to 32 atoms): 140 to 680 s each on 32 vCPUs (AMD EPYC, Intel Xeon).", "dielectric-dependent hybrid single point in VASP (32 atoms): 614 s on 32 vCPUs (AMD EPYC).", "PBEsol relaxation in VASP, 4 runs (16 atoms): 27 to 160 s each on 16 vCPUs (AMD EPYC, Intel Xeon).", "PBEsol forces on displaced atoms in VASP, 2 runs (16 atoms): 86 to 248 s each on 16 vCPUs (AMD EPYC).", "r²SCAN+rVV10 relaxation in VASP, 2 runs (16 atoms): 439 to 951 s each on 16 vCPUs (AMD EPYC).", "PBEsol permittivity and Born charges by perturbation theory in VASP, 2 runs (16 atoms): 111 to 528 s each on 16 vCPUs (AMD EPYC, Intel Xeon).", "r²SCAN+rVV10 forces on displaced atoms in VASP, 2 runs (16 atoms): 383 to 694 s each on 16 vCPUs (AMD EPYC).", "LDA relaxation in VASP, 2 runs (16 atoms): 36 to 184 s each on 16 vCPUs (AMD EPYC, Intel Xeon).", "LDA forces on displaced atoms in VASP, 2 runs (16 atoms): 42 to 131 s each on 16 vCPUs (AMD EPYC).", "PBEsol levels on a fine mesh in VASP, 2 runs (16 atoms): 38 to 185 s each on 16 vCPUs (AMD EPYC, Intel Xeon)."]}